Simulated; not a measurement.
{"series": "Pt(CH3)2(cod)* → Pt(CH3)2* + cod* (cod is 1,5-cyclooctadiene, C8H12), on the clean faces of conductors", "what_changes": "the face", "about": "These values are gathered from the members' own records, and the series may have further members that aren't given here. A pair of members is compared in the methods that have both. The methods disagree on it if two put it in opposite orders, each by more than any stated margin, and it's otherwise too close to tell if one is within that margin. Signs are counted likewise. A percentage is null where the mean size is within the margin. Agreement between methods doesn't show that they're right.", "quantities": [{"quantity": "the reaction's energy, in eV", "methods_and_checks": ["Plane-wave PAW DFT. rev-vdW-DF2 made the structures and vibrations, from starts that learned potentials proposed, and r²SCAN+rVV10, optB88-vdW and RPBE are single points on those structures. optB88-vdW is close kin to rev-vdW-DF2, so their agreement shows little, and RPBE has no dispersion, so it binds large fragments too weakly. A star marks what is adsorbed. Each fragment is alone in its cell on a clean face, where a film that grows is crowded and rough. Energies are electronic, with no zero-point energy unless they say so. Against 9 binding energies of H, O and small molecules on Ru, Rh and Ir, derived from measurements, the mean absolute error was 0.33 eV (29% of the mean size) in rev-vdW-DF2, 0.49 (43%) in r²SCAN+rVV10, 0.33 (29%) in optB88-vdW and 0.29 (25%) in RPBE. In rev-vdW-DF2, all of them were too strong. RPBE's error is mostly that of NH₃ and two alkanes, which it binds too weakly or not at all. In rev-vdW-DF2, 7 differences between them of over 0.2 eV (0.61 on average) were 25% off, and 100% had the right sign. So rev-vdW-DF2 missed our pass mark (0.2 eV and 25%, with differences under 50% off and 85% right in sign). Trends between faces are barely tested. No measured case had a halogen, a precursor or a large ligand, or was on Mo or a compound. In all 26 whole reactions that were checked against tabulated enthalpies (of metal halides, carbonyls and RuO₄), all four methods put the way from the gaseous precursor to the film too far uphill, by a mean 1.6 to 1.9 eV a molecule (47% to 57% of the mean size). Their spread doesn't show this error, and how it's shared among the steps is unknown."], "members": [{"member": "Pt(111)", "rev-vdW-DF2": -0.49, "r²SCAN+rVV10": -0.6, "optB88-vdW": -0.43, "RPBE": -0.66}, {"member": "PtSi(011)", "note": "Pt(CH3)2* has a pose 0.10 eV lower in rev-vdW-DF2 that counts as broken, though its Pt–C distance is only 2.73 Å, so its energy depends on where a bond is taken to end.", "rev-vdW-DF2": -0.9, "r²SCAN+rVV10": -1.0, "optB88-vdW": -0.87, "RPBE": -1.72}], "agreement": {"margin": 0.05, "all methods but RPBE": {"on_each_member's_sign": {"agree": 2, "disagree": 0}, "on_each_pair's_order": {"agree": 1, "disagree": 0}}, "all methods": {"on_each_member's_sign": {"agree": 2, "disagree": 0}, "on_each_pair's_order": {"agree": 1, "disagree": 0}}, "r²SCAN+rVV10 against rev-vdW-DF2": {"on_each_member's_sign": {"agree": 2, "disagree": 0}, "on_each_pair's_order": {"agree": 1, "disagree": 0}, "mean_difference": -0.105, "mean_absolute_difference_as_percent_of_the_mean_size": 15.1, "mean_absolute_difference_in_changes_between_members_as_percent_of_their_mean_size": 2.4}, "optB88-vdW against rev-vdW-DF2": {"on_each_member's_sign": {"agree": 2, "disagree": 0}, "on_each_pair's_order": {"agree": 1, "disagree": 0}, "mean_difference": 0.045, "mean_absolute_difference_as_percent_of_the_mean_size": 6.5, "mean_absolute_difference_in_changes_between_members_as_percent_of_their_mean_size": 7.3}, "RPBE against rev-vdW-DF2": {"on_each_member's_sign": {"agree": 2, "disagree": 0}, "on_each_pair's_order": {"agree": 1, "disagree": 0}, "mean_difference": -0.495, "mean_absolute_difference_as_percent_of_the_mean_size": 71.2, "mean_absolute_difference_in_changes_between_members_as_percent_of_their_mean_size": 158.5}}}, {"quantity": "the barrier, as the rise from the reactants to the highest of them, the top and the products, in eV", "methods_and_checks": ["Plane-wave PAW DFT. rev-vdW-DF2 made the structures and vibrations, from starts that learned potentials proposed, and r²SCAN+rVV10, optB88-vdW and RPBE are single points on those structures. optB88-vdW is close kin to rev-vdW-DF2, so their agreement shows little, and RPBE has no dispersion, so it binds large fragments too weakly. A star marks what is adsorbed. Each fragment is alone in its cell on a clean face, where a film that grows is crowded and rough. Energies are electronic, with no zero-point energy unless they say so. Against 15 barriers of small molecules on Ru, Rh, Ir and NiAl, derived from measurements (three are those of functionals that match molecular beams, one of them RPBE), the mean absolute error was 0.41 eV (46% of the mean size) in rev-vdW-DF2, 0.50 (55%) in r²SCAN+rVV10, 0.35 (39%) in optB88-vdW and 0.16 (18%) in RPBE. On average rev-vdW-DF2 put the 7 from the gas 0.56 eV (77%) too low, the 5 splittings on the surface 0.29 eV (31%) too low and the 3 recombinations 0.28 eV (22%) too high. In rev-vdW-DF2, 29 differences between them of over 0.2 eV (0.87 on average) were 58% off, and 86% had the right sign. So rev-vdW-DF2 missed our pass mark (0.2 eV and 25%, with differences under 50% off and 85% right in sign). RPBE met it. Trends between faces are barely tested. No measured case had a halogen, a precursor or a large ligand, or was on Mo or a silicide. In all 26 whole reactions that were checked against tabulated enthalpies (of metal halides, carbonyls and RuO₄), all four methods put the way from the gaseous precursor to the film too far uphill, by a mean 1.6 to 1.9 eV a molecule (47% to 57% of the mean size). Their spread doesn't show this error, and how it's shared among the steps is unknown."], "members": [{"member": "Pt(111)", "note": "On the lowest proposed path DFT found no saddle, and its products relaxed straight back to the reactants. The path may rise further, so the barrier is a lower bound for it. On PET-MAD the molecule broke as it landed in 38 of 112 tries, so it probably also has a faster way to split than this one.", "rev-vdW-DF2": 0.33, "r²SCAN+rVV10": 0.36, "optB88-vdW": 0.24, "RPBE": 0.02}, {"member": "PtSi(011)", "note": "The saddle's mode hardly changes the reacting Pt–C distance, so it's mainly another motion, such as a turn, a slide or an approach to the slab. Pt(CH3)2* has a pose 0.10 eV lower in rev-vdW-DF2 that counts as broken, though its Pt–C distance is only 2.73 Å, so its energy depends on where a bond is taken to end. On PET-MAD the molecule broke as it landed in 43 of 112 tries, so it probably also has a faster way to split than this one.", "r²SCAN+rVV10": 1.13, "optB88-vdW": 1.02, "RPBE": 0.67}]}]}